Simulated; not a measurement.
{"material": "ScP on 6H-SiC(0001)", "family": "contacts to silicon carbide", "design": {"semiconductor": "6H-SiC", "face": "(0001)", "contact": "ScP"}, "name": "ScP on 6H-SiC(0001)", "semiconductor": "6H-SiC", "semiconductor_face": "(0001)", "contact": "ScP", "contact_structure": "relaxed from COD 2310238", "contact_space_group": "Fm-3m", "spin": "none, so any magnetic order is left out", "terminating_element": null, "segregated_element": null, "method": "Periodic cells of alternating semiconductor and contact, each with two interfaces and its own orientation of the contact, which takes the strain. The learned potential PET-MAD chose each cell's endings and arrangement. Our DFT code then relaxed all but the semiconductor's middle in r²SCAN (PAW, 480 eV). A barrier joins r²SCAN's Fermi level to the bulk's HSE06 band edges through the electrostatic potential in that middle, with spin–orbit coupling in the valence edge. It is the named face's, and the interface energy is the mean of that face's and the opposite one's. The interface energy is against the bulk semiconductor and the strained contact, whose strain energy is the learned potential's, at the chemical potentials given, which are in the middle of any range that is left free, and against the pure element for any added atoms. That with no reservoir has each cell at the potentials that favour it least, of those that the two crystals allow. A relaxation has settled once its forces are under 0.12 eV/Å and the next step promises under 0.03 eV, or once they are under 0.35 eV/Å and two steps have gained under 0.03 eV.", "check_against_measurements": {"summary": "This method failed its comparison with measurements on such contacts. Against 8 published barriers of cleanly laid or reacted contacts on bare 6H-SiC, it was 0.39 eV off (root mean square), and 0.18 eV too high on average. Seven more, on oxygen-covered 3C-SiC, were 0.71 eV too low. Over all 15, the difference between two contacts was 0.51 eV off, which is worse than the 0.41 eV of predicting none, and had the right sign in only 12 of 23 pairs that differ by 0.2 eV or more. Most compounds, and interface energies, are unchecked. The calculated gaps are 0.11 to 0.14 eV under the measured ones in Hara's thesis (Kyoto University). So these values are this method's, and aren't known to be a real contact's.", "properties": {}}, "notes": ["on this polar face the barrier is rough, as the potential's slope in the semiconductor's middle is followed in a straight line to the face", "every interface is clean and at 0 K; the search lets the outer 3 to 4 Å of each crystal mix, which for a reactive metal can take up most or all of the contact, as that may be only 11 Å thick", "the search is short and can miss the lowest arrangement, and the barriers have no image lowering or band bending", "the k-mesh is shifted to leave out the zone's centre, so states at a band's very edge aren't sampled; a negative barrier means that the Fermi level lies in the band, and its size is rough", "VASP supplied the band edges' small steps from the k-mesh to the true extrema, and the spin–orbit shift", "the search could add or remove outer atoms, so the element that meets the contact needn't be the one that usually ends this face"], "electron_barrier_eV": 1.18, "hole_barrier_eV": 1.73, "hse06_band_gap_eV": 2.91, "interface_energy_J_per_m2": 1.94, "interface_energy_with_no_reservoir_J_per_m2": 3.27, "values_are": "means over the cells", "cells_without_a_result": 0, "barrier_standard_error_eV": 0.3, "barrier_standard_error_is": "from these cells' scatter", "chemical_potentials_against_the_elements_eV": {"Si": -0.36, "C": -0.36, "Sc": -1.71, "P": -1.71}, "cells": [{"contact_face": "(100)", "contact_strains_percent": [0.2, -3.6], "area_angstrom2": 41.0, "formula": "C45P14Sc18Si46", "electron_barrier_eV": 0.88, "hole_barrier_eV": 2.03, "interface_energy_J_per_m2": 2.08, "rough_electron_barrier_at_the_opposite_face_eV": 0.78, "k_mesh": [6, 4, 1], "largest_force_eV_per_angstrom": 0.072, "relaxation_settled": true, "thickest_mixed_layer_angstrom": 0.0, "contact_atoms": 32, "contact_atoms_over_3.6_angstrom_from_the_semiconductors": 23, "structure_from_the_learned_potential": {"lattice_angstrom": [[0.0, 5.329, 0.0], [-7.692, -2.664, 0.0], [-3.066, -0.78, 38.217]], "species": ["Sc", "Sc", "Sc", "P", "P", "P", "Sc", "Sc", "Sc", "C", "C", "C", "C", "C", "Si", "Si", "Si", "Si", "Si", "C", "C", "C", "C", "C", "Si", "Si", "Si", "Si", "Si", "C", "C", "C", "C", "C", "Si", "Si", "Si", "Si", "Si", "C", "C", "C", "C", "C", "Si", "Si", "Si", "Si", "Si", "C", "C", "C", "C", "C", "Si", "Si", "Si", "Si", "Si", "C", "C", "C", "C", "C", "Si", "Si", "Si", "Si", "Si", "C", "C", "C", "C", "C", "Si", "Si", "Si", "Si", "Si", "C", "C", "C", "C", "C", "Si", "Si", "Si", "Si", "Si", "C", "C", "C", "C", "C", "Si", "Si", "Si", "Si", "Si", "Si", "P", "P", "Sc", "Sc", "Sc", "Sc", "Sc", "Sc", "P", "P", "P", "Sc", "P", "Sc", "P", "Sc", "P", "Sc", "P", "Sc", "P", "Sc", "P"], "cartesian_positions_angstrom": [[-0.007, 2.604, -14.736], [-5.139, 2.591, -14.7], [-2.569, -0.073, -14.701], [-0.008, 5.274, -14.518], [-5.122, -0.074, -14.451], [-2.585, 2.592, -14.454], [-0.004, 0.004, -11.958], [-1.807, 2.626, -11.951], [-5.895, -0.035, -11.944], [-0.002, 3.585, -10.449], [-6.167, -1.75, -10.441], [-1.528, 0.911, -10.439], [-4.635, 0.841, -10.375], [-3.057, 3.504, -10.374], [-4.564, -0.942, -9.757], [-3.128, 1.723, -9.755], [-6.113, 1.805, -9.755], [-1.582, 4.467, -9.754], [-7.694, -0.843, -9.734], [-6.16, 1.783, -7.872], [-1.535, 4.447, -7.871], [-4.617, -0.902, -7.866], [-3.077, 1.762, -7.865], [-0.001, 1.787, -7.863], [-1.546, 2.666, -7.235], [-6.149, 0.002, -7.236], [-7.693, -2.66, -7.234], [-4.613, 2.658, -7.226], [-3.081, -0.006, -7.226], [-6.153, 0.001, -5.349], [-3.078, -0.003, -5.342], [-4.616, 2.661, -5.343], [-0.001, 0.002, -5.348], [-1.541, 2.666, -5.348], [-0.001, 1.778, -4.718], [-4.616, -0.89, -4.716], [-6.154, 1.776, -4.716], [-1.539, 4.441, -4.716], [-3.077, 1.775, -4.716], [0.0, 1.776, -2.831], [-4.615, -0.888, -2.831], [-6.153, 1.776, -2.831], [-1.538, 4.441, -2.831], [-3.077, 1.776, -2.831], [-1.538, 0.888, -2.204], [-6.153, -1.776, -2.204], [0.0, 3.553, -2.204], [-3.077, 3.553, -2.204], [-4.615, 0.888, -2.204], [-1.538, 0.888, -0.317], [-6.153, -1.776, -0.317], [0.0, 3.553, -0.317], [-3.077, 3.553, -0.317], [-4.615, 0.888, -0.317], [-6.153, 0.0, 0.314], [-3.077, 0.0, 0.314], [-4.615, 2.664, 0.314], [0.0, 0.0, 0.314], [-1.538, 2.664, 0.314], [-6.153, 0.0, 2.206], [-3.077, 0.0, 2.206], [-4.615, 2.664, 2.206], [0.0, 0.0, 2.206], [-1.538, 2.664, 2.206], [-1.538, 0.888, 2.831], [-6.153, -1.776, 2.831], [0.0, 3.553, 2.831], [-3.077, 3.553, 2.831], [-4.615, 0.888, 2.831], [-1.533, 0.891, 4.722], [-6.157, -1.784, 4.728], [0.004, 3.545, 4.728], [-3.077, 3.563, 4.718], [-4.62, 0.892, 4.722], [0.005, 1.769, 5.36], [-4.624, -0.886, 5.339], [-6.159, 1.769, 5.361], [-1.53, 4.443, 5.339], [-3.076, 1.786, 5.326], [-3.076, 1.794, 7.2], [-4.628, -0.884, 7.23], [-1.525, 4.445, 7.231], [-6.164, 1.765, 7.28], [-7.681, -0.899, 7.279], [-3.077, 0.017, 7.793], [-4.611, 2.666, 7.847], [-1.541, 2.666, 7.848], [-7.696, 2.656, 7.912], [-6.149, -0.009, 7.912], [-3.077, 0.041, 9.638], [-4.61, 2.672, 9.728], [-1.547, 2.674, 9.729], [-0.01, 5.32, 9.906], [-6.145, -0.01, 9.907], [-4.508, -0.897, 10.364], [-1.646, 4.434, 10.367], [-3.078, 1.783, 10.408], [-6.093, 1.801, 10.454], [-0.063, 1.802, 10.455], [-3.08, -0.924, 12.442], [-0.487, 1.875, 12.723], [-5.67, 1.875, 12.723], [-0.515, 4.54, 13.074], [-5.642, -0.788, 13.079], [-3.076, 1.761, 13.156], [-3.078, -0.873, 15.605], [-5.654, 1.828, 15.638], [-0.503, 1.829, 15.641], [-0.522, 4.491, 15.626], [-5.636, -0.839, 15.629], [-3.078, 1.798, 15.677], [-0.517, 4.484, 18.295], [-5.645, 1.818, 18.287], [-5.633, -0.845, 18.296], [-3.075, -0.85, 18.278], [-3.075, 1.815, 18.301], [-0.506, 1.818, 18.289], [-0.514, 1.817, 20.958], [-5.644, -0.848, 20.956], [-5.636, 1.817, 20.957], [-3.075, 1.818, 20.922], [-3.074, -0.844, 20.981], [-0.507, 4.48, 20.956]]}, "structure_relaxed_in_r2scan": {"lattice_angstrom": [[0.0, 5.329, 0.0], [-7.692, -2.664, 0.0], [-3.072, -0.669, 38.2]], "species": ["Sc", "Sc", "Sc", "P", "P", "P", "Sc", "Sc", "Sc", "C", "C", "C", "C", "C", "Si", "Si", "Si", "Si", "Si", "C", "C", "C", "C", "C", "Si", "Si", "Si", "Si", "Si", "C", "C", "C", "C", "C", "Si", "Si", "Si", "Si", "Si", "C", "C", "C", "C", "C", "Si", "Si", "Si", "Si", "Si", "C", "C", "C", "C", "C", "Si", "Si", "Si", "Si", "Si", "C", "C", "C", "C", "C", "Si", "Si", "Si", "Si", "Si", "C", "C", "C", "C", "C", "Si", "Si", "Si", "Si", "Si", "C", "C", "C", "C", "C", "Si", "Si", "Si", "Si", "Si", "C", "C", "C", "C", "C", "Si", "Si", "Si", "Si", "Si", "Si", "P", "P", "Sc", "Sc", "Sc", "Sc", "Sc", "Sc", "P", "P", "P", "Sc", "P", "Sc", "P", "Sc", "P", "Sc", "P", "Sc", "P", "Sc", "P"], "cartesian_positions_angstrom": [[-0.003, 2.445, -14.722], [-5.122, 2.486, -14.721], [-2.576, -0.174, -14.724], [-0.004, 5.108, -14.469], [-5.121, -0.183, -14.416], [-2.576, 2.488, -14.414], [0.004, 0.056, -11.931], [-1.738, 2.622, -11.928], [-5.949, -0.036, -11.93], [-0.003, 3.6, -10.444], [-6.156, -1.75, -10.439], [-1.54, 0.912, -10.438], [-4.646, 0.873, -10.376], [-3.048, 3.536, -10.377], [-4.555, -0.915, -9.772], [-3.137, 1.75, -9.772], [-6.115, 1.813, -9.748], [-1.578, 4.477, -9.747], [-7.693, -0.841, -9.746], [-6.162, 1.795, -7.865], [-1.531, 4.46, -7.864], [-4.616, -0.889, -7.872], [-3.077, 1.776, -7.872], [-0.001, 1.797, -7.869], [-1.547, 2.677, -7.241], [-6.146, 0.012, -7.242], [-7.692, -2.65, -7.232], [-4.612, 2.671, -7.234], [-3.08, 0.006, -7.234], [-6.152, 0.006, -5.348], [-3.077, 0.002, -5.343], [-4.615, 2.667, -5.343], [-0.0, 0.009, -5.342], [-1.54, 2.67, -5.348], [-0.0, 1.783, -4.718], [-4.615, -0.885, -4.717], [-6.153, 1.781, -4.717], [-1.539, 4.445, -4.717], [-3.077, 1.779, -4.717], [0.0, 1.776, -2.831], [-4.615, -0.888, -2.831], [-6.153, 1.776, -2.831], [-1.538, 4.441, -2.831], [-3.077, 1.776, -2.831], [-1.538, 0.888, -2.204], [-6.153, -1.776, -2.204], [0.0, 3.553, -2.204], [-3.077, 3.553, -2.204], [-4.615, 0.888, -2.204], [-1.538, 0.888, -0.317], [-6.153, -1.776, -0.317], [0.0, 3.553, -0.317], [-3.077, 3.553, -0.317], [-4.615, 0.888, -0.317], [-6.153, 0.0, 0.314], [-3.077, 0.0, 0.314], [-4.615, 2.664, 0.314], [0.0, 0.0, 0.314], [-1.538, 2.664, 0.314], [-6.153, 0.0, 2.206], [-3.077, 0.0, 2.206], [-4.615, 2.664, 2.206], [0.0, 0.0, 2.206], [-1.538, 2.664, 2.206], [-1.538, 0.888, 2.831], [-6.153, -1.776, 2.831], [0.0, 3.553, 2.831], [-3.077, 3.553, 2.831], [-4.615, 0.888, 2.831], [-1.534, 0.892, 4.719], [-6.156, -1.781, 4.723], [0.002, 3.548, 4.723], [-3.076, 3.562, 4.716], [-4.619, 0.892, 4.718], [0.004, 1.772, 5.357], [-4.621, -0.884, 5.34], [-6.158, 1.772, 5.358], [-1.532, 4.445, 5.341], [-3.077, 1.786, 5.331], [-3.076, 1.791, 7.203], [-4.624, -0.882, 7.225], [-1.53, 4.448, 7.226], [-6.159, 1.769, 7.265], [-7.685, -0.895, 7.265], [-3.077, 0.015, 7.816], [-4.609, 2.67, 7.854], [-1.543, 2.67, 7.854], [-7.697, 2.658, 7.902], [-6.148, -0.006, 7.902], [-3.077, 0.032, 9.665], [-4.606, 2.676, 9.726], [-1.546, 2.677, 9.725], [-0.008, 5.326, 9.872], [-6.144, -0.003, 9.875], [-4.522, -0.899, 10.382], [-1.63, 4.43, 10.381], [-3.076, 1.781, 10.441], [-6.094, 1.803, 10.425], [-0.059, 1.802, 10.425], [-3.077, -0.944, 12.517], [-0.493, 1.844, 12.703], [-5.661, 1.854, 12.706], [-0.492, 4.504, 13.084], [-5.662, -0.814, 13.084], [-3.076, 1.745, 13.153], [-3.076, -0.878, 15.631], [-5.645, 1.812, 15.696], [-0.506, 1.806, 15.695], [-0.513, 4.472, 15.619], [-5.638, -0.854, 15.618], [-3.076, 1.791, 15.669], [-0.518, 4.469, 18.295], [-5.642, 1.81, 18.297], [-5.633, -0.856, 18.295], [-3.075, -0.864, 18.279], [-3.075, 1.798, 18.314], [-0.509, 1.804, 18.296], [-0.513, 1.804, 20.929], [-5.642, -0.858, 20.957], [-5.638, 1.809, 20.93], [-3.075, 1.796, 20.943], [-3.076, -0.868, 20.924], [-0.509, 4.468, 20.958]]}}, {"contact_face": "(111)", "contact_strains_percent": [-5.5, -5.5], "area_angstrom2": 32.8, "formula": "C36P12Sc15Si36", "electron_barrier_eV": 1.48, "hole_barrier_eV": 1.43, "interface_energy_J_per_m2": 1.8, "rough_electron_barrier_at_the_opposite_face_eV": 1.61, "k_mesh": [6, 6, 1], "largest_force_eV_per_angstrom": 0.03, "relaxation_settled": true, "thickest_mixed_layer_angstrom": 0.0, "contact_atoms": 27, "contact_atoms_over_3.6_angstrom_from_the_semiconductors": 18, "structure_from_the_learned_potential": {"lattice_angstrom": [[6.153, 0.0, 0.0], [-3.077, 5.329, 0.0], [0.503, 2.658, 37.809]], "species": ["Sc", "Sc", "Sc", "P", "P", "P", "Sc", "Sc", "Sc", "C", "C", "C", "C", "Si", "Si", "Si", "Si", "C", "C", "C", "C", "Si", "Si", "Si", "Si", "C", "C", "C", "C", "Si", "Si", "Si", "Si", "C", "C", "C", "C", "Si", "Si", "Si", "Si", "C", "C", "C", "C", "Si", "Si", "Si", "Si", "C", "C", "C", "C", "Si", "Si", "Si", "Si", "C", "C", "C", "C", "Si", "Si", "Si", "Si", "C", "C", "C", "C", "Si", "Si", "Si", "Si", "C", "C", "C", "C", "Si", "Si", "Si", "Si", "Sc", "Sc", "Sc", "P", "P", "P", "Sc", "Sc", "Sc", "P", "P", "P", "Sc", "Sc", "Sc", "P", "P", "P"], "cartesian_positions_angstrom": [[3.577, 0.884, -15.465], [0.524, 2.671, -15.465], [-2.57, 4.462, -15.465], [2.611, 2.693, -13.835], [-0.525, 4.394, -13.831], [5.596, 0.932, -13.834], [1.536, 0.897, -12.488], [1.538, 4.45, -12.314], [-1.541, 2.668, -12.027], [4.592, 0.882, -10.453], [3.082, 3.573, -10.452], [0.014, 3.536, -10.453], [1.537, 0.888, -10.324], [3.05, 1.772, -9.78], [-1.529, 4.464, -9.781], [0.013, 1.754, -9.78], [1.536, 4.438, -9.725], [3.082, 1.784, -7.873], [-1.535, 4.431, -7.873], [-0.011, 1.777, -7.873], [1.537, 4.44, -7.855], [1.535, 2.655, -7.242], [0.008, 0.001, -7.242], [3.07, 0.006, -7.242], [-1.54, 2.664, -7.238], [0.0, -0.001, -5.346], [4.614, 2.664, -5.342], [3.075, 0.001, -5.346], [1.536, 2.663, -5.346], [1.538, 4.441, -4.724], [3.076, 1.777, -4.722], [-1.538, 4.44, -4.722], [-0.002, 1.776, -4.722], [1.538, 4.441, -2.831], [3.077, 1.776, -2.831], [-1.538, 4.441, -2.831], [0.0, 1.776, -2.831], [0.0, 3.553, -2.204], [1.538, 0.888, -2.204], [3.077, 3.553, -2.204], [4.615, 0.888, -2.204], [0.0, 3.553, -0.317], [1.538, 0.888, -0.317], [3.077, 3.553, -0.317], [4.615, 0.888, -0.317], [0.0, 0.0, 0.314], [4.615, 2.664, 0.314], [3.077, 0.0, 0.314], [1.538, 2.664, 0.314], [0.0, 0.0, 2.206], [4.615, 2.664, 2.206], [3.077, 0.0, 2.206], [1.538, 2.664, 2.206], [0.0, 3.553, 2.831], [1.538, 0.888, 2.831], [3.077, 3.553, 2.831], [4.615, 0.888, 2.831], [0.0, 3.552, 4.717], [1.536, 0.892, 4.723], [3.082, 3.553, 4.723], [4.614, 0.884, 4.723], [1.538, 4.434, 5.346], [3.077, 1.776, 5.349], [-1.532, 4.444, 5.347], [-0.006, 1.779, 5.347], [-0.017, 1.782, 7.238], [1.542, 4.425, 7.237], [-1.525, 4.455, 7.238], [3.076, 1.778, 7.246], [-3.077, 5.33, 7.844], [1.526, 2.645, 7.872], [4.602, 2.688, 7.872], [0.025, 5.331, 7.874], [3.074, 5.33, 9.718], [1.5, 2.603, 9.783], [4.576, 2.727, 9.783], [0.069, 5.331, 9.786], [-0.104, 1.751, 10.412], [1.611, 4.365, 10.413], [-1.513, 4.542, 10.416], [3.074, 1.778, 10.443], [3.982, 0.085, 12.837], [4.068, 3.421, 12.844], [1.14, 1.824, 12.842], [3.062, 5.331, 14.282], [-0.011, 3.554, 14.341], [3.064, 1.775, 14.488], [-1.066, 5.306, 15.991], [2.034, 3.591, 15.987], [-1.002, 1.764, 15.988], [4.087, 3.539, 17.574], [1.005, 5.338, 17.574], [1.025, 1.784, 17.573], [3.063, 1.774, 19.175], [-0.014, 3.557, 19.166], [3.068, 5.331, 19.162], [-1.04, 5.329, 20.781], [5.117, 1.777, 20.767], [2.038, 3.557, 20.76]]}, "structure_relaxed_in_r2scan": {"lattice_angstrom": [[6.153, 0.0, 0.0], [-3.077, 5.329, 0.0], [0.504, 2.659, 37.798]], "species": ["Sc", "Sc", "Sc", "P", "P", "P", "Sc", "Sc", "Sc", "C", "C", "C", "C", "Si", "Si", "Si", "Si", "C", "C", "C", "C", "Si", "Si", "Si", "Si", "C", "C", "C", "C", "Si", "Si", "Si", "Si", "C", "C", "C", "C", "Si", "Si", "Si", "Si", "C", "C", "C", "C", "Si", "Si", "Si", "Si", "C", "C", "C", "C", "Si", "Si", "Si", "Si", "C", "C", "C", "C", "Si", "Si", "Si", "Si", "C", "C", "C", "C", "Si", "Si", "Si", "Si", "C", "C", "C", "C", "Si", "Si", "Si", "Si", "Sc", "Sc", "Sc", "P", "P", "P", "Sc", "Sc", "Sc", "P", "P", "P", "Sc", "Sc", "Sc", "P", "P", "P"], "cartesian_positions_angstrom": [[3.575, 0.885, -15.479], [0.524, 2.664, -15.479], [-2.568, 4.461, -15.48], [2.608, 2.689, -13.837], [-0.523, 4.398, -13.835], [5.6, 0.924, -13.837], [1.536, 0.895, -12.495], [1.537, 4.445, -12.313], [-1.54, 2.667, -12.005], [4.593, 0.882, -10.453], [3.08, 3.574, -10.452], [0.016, 3.538, -10.453], [1.537, 0.888, -10.32], [3.049, 1.768, -9.774], [-1.534, 4.468, -9.775], [0.02, 1.758, -9.775], [1.537, 4.441, -9.722], [3.082, 1.786, -7.87], [-1.534, 4.431, -7.87], [-0.012, 1.777, -7.87], [1.537, 4.441, -7.858], [1.535, 2.657, -7.241], [0.007, 0.002, -7.241], [3.07, 0.006, -7.241], [-1.539, 2.664, -7.234], [0.001, -0.0, -5.346], [4.614, 2.664, -5.34], [3.076, 0.001, -5.346], [1.537, 2.664, -5.346], [1.538, 4.441, -4.722], [3.077, 1.777, -4.719], [-1.538, 4.44, -4.719], [-0.001, 1.776, -4.719], [1.538, 4.441, -2.831], [3.077, 1.776, -2.831], [-1.538, 4.441, -2.831], [0.0, 1.776, -2.831], [0.0, 3.553, -2.204], [1.538, 0.888, -2.204], [3.077, 3.553, -2.204], [4.615, 0.888, -2.204], [0.0, 3.553, -0.317], [1.538, 0.888, -0.317], [3.077, 3.553, -0.317], [4.615, 0.888, -0.317], [0.0, 0.0, 0.314], [4.615, 2.664, 0.314], [3.077, 0.0, 0.314], [1.538, 2.664, 0.314], [0.0, 0.0, 2.206], [4.615, 2.664, 2.206], [3.077, 0.0, 2.206], [1.538, 2.664, 2.206], [0.0, 3.553, 2.831], [1.538, 0.888, 2.831], [3.077, 3.553, 2.831], [4.615, 0.888, 2.831], [-0.0, 3.553, 4.717], [1.536, 0.892, 4.721], [3.081, 3.553, 4.721], [4.612, 0.885, 4.721], [1.539, 4.434, 5.347], [3.076, 1.777, 5.349], [-1.533, 4.446, 5.346], [-0.008, 1.779, 5.346], [-0.021, 1.78, 7.236], [1.543, 4.423, 7.236], [-1.527, 4.456, 7.236], [3.075, 1.777, 7.242], [-3.078, 5.329, 7.857], [1.523, 2.639, 7.873], [4.598, 2.69, 7.873], [0.028, 5.331, 7.873], [3.074, 5.329, 9.734], [1.501, 2.598, 9.778], [4.572, 2.728, 9.778], [0.073, 5.334, 9.779], [-0.115, 1.761, 10.418], [1.605, 4.351, 10.419], [-1.498, 4.546, 10.418], [3.074, 1.778, 10.444], [3.981, 0.09, 12.835], [4.072, 3.412, 12.836], [1.15, 1.834, 12.837], [3.067, 5.33, 14.265], [-0.011, 3.555, 14.331], [3.067, 1.776, 14.49], [-1.058, 5.313, 15.998], [2.037, 3.584, 15.996], [-1.007, 1.767, 15.997], [4.089, 3.542, 17.566], [1.007, 5.338, 17.567], [1.026, 1.782, 17.566], [3.065, 1.775, 19.169], [-0.012, 3.555, 19.153], [3.068, 5.331, 19.149], [-1.038, 5.329, 20.77], [5.119, 1.776, 20.758], [2.04, 3.556, 20.745]]}}], "notes_on_the_results": {"notes": ["the search could add or remove atoms at the chemical potentials given, as if from a reservoir, and the interface energy includes what that gained; had the two crystals been their only source, with pure elements left over, the same cells would give 3.27 J/m², or less if those elements reacted in turn"]}, "run_times": ["structure search with the learned potential PET-MAD, 2 runs (99 to 123 atoms): 418 to 535 s each on 16 vCPUs (AMD EPYC, Intel Xeon).", "r²SCAN relaxation in our DFT code, 2 runs (99 to 123 atoms): 94 to 138 s each on 16 vCPUs (Intel Xeon).", "r²SCAN single point in our DFT code (123 atoms): 167 s on 16 vCPUs (AMD EPYC).", "r²SCAN single point in our DFT code (99 atoms): 92 s on 16 vCPUs (Intel Xeon)."]}